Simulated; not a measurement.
{"formula": "ZnInGaO4", "crystal": "ordered InGaZnO4", "space_group": "R3m", "property": "how much a point defect lowers the lattice thermal conductivity", "of": {"defect": "Ca on Zn's site", "site": "3a (0, 0, -0.0004)", "charge": 0, "unpaired_electrons": 0, "guest's_distance_from_that_site_in_r²SCAN_Å": 0.02, "masses_amu": {"Ca": 40.1, "Zn": 65.4}, "1e20_per_cm3_as_percent_of_the_atoms": 0.12}, "series": ["Defects on Zn's site in ordered InGaZnO4, at a charge of 0, as scatterers of heat", "Ca on Zn's site in ordered InGaZnO4, at each charge, as a scatterer of heat", "Ca on Zn's site in different crystals, at a charge of 0, as a scatterer of heat"], "method": {"programs": "VASP 6.6.1 for the forces, phono3py 4.13 for three-phonon scattering and the Boltzmann equation, FourPhonon 1.3 for four-phonon scattering, and our own scripts for the sum over the three lowest branches, isotope scattering (by Tamura's formula), relaxations, force constants and T-matrix", "steps": ["The defect's spin and starting structure were taken from a separate search of ours in VASP, among several structures.", "It was relaxed in r²SCAN in supercells of 63 and 175 sites, and from r²SCAN's structure in HSE06 and in PBEsol in 63, each at that method's own lattice constants. Its distances and stretching constants are given for the large supercell in r²SCAN, and for the small one in the other two.", "In each of those, force constants were calculated for the guest and its first neighbours, and for any far-moved or spin-bearing atoms and their neighbours, by moves of ±0.02 Å, with symmetry used for equivalent atoms. In r²SCAN's small supercell that was done for the nearest 15 atoms, out to about the second neighbours, and every method takes the outer ones' part from there. HSE06 and PBEsol take the change from the small supercell to the large one from r²SCAN. Further out, to about 9 Å, the change in the force constants comes from the defect's strain and the pure crystal's third-order constants.", "Each phonon's rate of scattering is the T-matrix's, which holds to all orders for one defect in an endless crystal (after Mingo and others, 2010). It's averaged over the defect's orientations, multiplied by the concentration, and added to the phonon's other rates. A rate that is given for a frequency is a weighted mean over the phonons within about 12% of it, each scaled to it as the fourth power (or within about 20% and as the square, for the pure crystal's). So near a sharp resonance it can be far from the rate at that very frequency. Mass and bonds interfere, so their separate parts don't add up to the whole. A resonance here is a frequency at which one scattering channel's phase shift rises through an odd multiple of π/2, where that channel scatters as strongly as it can. It may be sharp or very broad, and is counted only if the shift goes on by at least 0.1π before it falls back. The shifts are found with the crystal's spectrum smoothed over about 0.2% of its highest frequency, so a resonance that needs a sharper feature of that spectrum, such as a flat band's edge, isn't counted. In 200 tests on coarser grids of frequencies and wavevectors, 96% gave the same result within 3%. In the others the lowest resonance moved by up to 60%, or was found on only one grid.", "The pure crystal was relaxed in each method, at 0 K and with no thermal expansion. HSE06's was relaxed in r²SCAN with the hybrid's change in the forces and stress added, as found in a supercell of 63 atoms.", "Its harmonic force constants come from moving each atom by ±0.02 Å, in r²SCAN in a supercell of 224 atoms. HSE06's and PBEsol's are those, plus the method's own difference from r²SCAN in 63 atoms. Each supercell has one k-point, away from Γ, and a cutoff of 420 eV. The dipoles' long-range part has VASP's Born charges in PBEsol, and the electronic permittivity in r²SCAN from our DFT code. It's multiplied by 1.07 in HSE06 and 0.89 in PBEsol, as fitted to their distant force constants.", "Its third- and fourth-order constants were fitted to the forces in small, randomly shaken supercells, in r²SCAN and in PBEsol. HSE06 has no fit of its own. It takes r²SCAN's, with the third order multiplied by 0.97, the ratio of the two methods' cubic forces in one shaken supercell.", "The conductivity is the lattice's alone, with three-phonon, four-phonon and natural isotope scattering, and is a mean over directions unless one is named. Relaxation times were summed over a mesh of 4,761 wavevectors, except in the three lowest branches, which our own script summed over 6,000 distinct ones that crowd towards Γ. There the three- and four-phonon rates are interpolated, with the three-phonon ones near Γ calculated on meshes two and four times as fine. For longer waves than were calculated, both are taken to fall as the square of the frequency. What the full solution of the Boltzmann equation adds to the relaxation times' result was taken from a mesh of 729 wavevectors, and the tunnelling between branches was added."], "known_error": "This method missed our pass mark against measurements at 300 K. For 11 impurities that give few free carriers, r²SCAN's added thermal resistivity is typically off by a factor of 1.6, either way, where the mark was 1.5. The worst three are off by 2.5 to 3, and the conductivity itself typically by 22%. Of 21 pairs of their samples that differ clearly, 15 are in the right order. A twelfth impurity gave no result. No oxide is in that check. The change in the force constants is cut off beyond the nearest atoms, in every method alike. Against r²SCAN's own forces for a frozen sound wave, on ten dopants, that put the bonds' part of the scattering off by about 10% in the middle of the acoustic band, and by a typical factor of 1.5 (2.7 at worst) at the lowest frequencies tested, either way. Against published calculations of 12 defects, r²SCAN's added resistivity is within 40% for nine. For three shallow dopants it's about two to four times smaller than theirs, which we haven't explained."}, "results": {"r²SCAN": {"mean_conductivity_at_300_K_W_per_m_K": {"pure": 24.6, "1e17 per cm³": 24.6, "1e18 per cm³": 24.6, "1e19 per cm³": 24.3, "1e20 per cm³": 22.1, "1e21 per cm³": 14.2}, "defects_per_cm3_that_lower_it_by": {"a tenth": 9.5e+19, "half": "over 1e21"}, "with_1e20_defects_per_cm3": {"fall_at_300_K_percent": 10, "added_thermal_resistivity_at_300_K_m_K_per_kW": 4.7, "conductivity_at_300_K_with_part_of_the_scattering_W_per_m_K": {"the change of mass alone": 24.0, "the change of the bonds alone": 21.5}, "other_conductivities_W_per_m_K": {"across c, at 300 K": {"pure": 27.8, "with_defects": 24.8}, "along c, at 300 K": {"pure": 18.2, "with_defects": 16.6}, "at 200 K": {"pure": 43.5, "with_defects": 36.5}, "at 400 K": {"pure": 17.2, "with_defects": 15.9}, "at 600 K": {"pure": 10.6, "with_defects": 10.1}, "with boundaries that limit free paths to 20 nm, at 300 K": {"pure": 5.76, "with_defects": 5.39}, "with boundaries that limit free paths to 100 nm, at 300 K": {"pure": 10.4, "with_defects": 9.35}, "with boundaries that limit free paths to 1000 nm, at 300 K": {"pure": 17.0, "with_defects": 14.9}}, "below_which_half_of_the_heat_is_carried_by_relaxation_times_at_300_K": {"frequency_THz": {"pure": 1.7}, "free_path_nm": {"pure": 180}}, "mean_scattering_rates_of_phonons_at_300_K_per_ns": {"0.5 THz": {"by_the_defects": 0.04, "by_their_mass_alone": 0.00079, "by_their_bonds_alone": 0.04, "in_the_pure_crystal": 1.8}, "1 THz": {"by_the_defects": 0.61, "by_their_mass_alone": 0.014, "by_their_bonds_alone": 0.67, "in_the_pure_crystal": 8.0}, "1.5 THz": {"by_the_defects": 4.7, "by_their_mass_alone": 0.079, "by_their_bonds_alone": 6.2, "in_the_pure_crystal": 21}, "2 THz": {"by_the_defects": 5.5, "by_their_mass_alone": 0.29, "by_their_bonds_alone": 9.9, "in_the_pure_crystal": 37}, "3 THz": {"by_the_defects": 34, "by_their_mass_alone": 3.2, "by_their_bonds_alone": 46, "in_the_pure_crystal": 130}, "4 THz": {"by_the_defects": 14, "by_their_mass_alone": 11, "by_their_bonds_alone": 17, "in_the_pure_crystal": 170}}}, "lowest_resonance": {"frequency_THz": 4.4}, "the_guest's_neighbours": [{"to": "1 O", "distance_Å": 2.17, "stretching_constant_eV_per_Å2": 7.1}, {"to": "3 O", "distance_Å": 2.21, "stretching_constant_eV_per_Å2": 6.2}, {"to": "1 O", "distance_Å": 2.42, "stretching_constant_eV_per_Å2": 1.5}], "Zn's_neighbours_in_the_pure_crystal": [{"to": "1 O", "distance_Å": 1.97, "stretching_constant_eV_per_Å2": 5.5}, {"to": "3 O", "distance_Å": 2.0, "stretching_constant_eV_per_Å2": 4.9}, {"to": "1 O", "distance_Å": 2.52, "stretching_constant_eV_per_Å2": -0.7}], "principal_stiffnesses_against_moving_that_atom_alone_eV_per_Å2": {"Ca": [12.1, 12.1, 15.6], "Zn in the pure crystal": [10.4, 10.4, 11.0]}}, "HSE06": {"mean_conductivity_at_300_K_W_per_m_K": {"pure": 25.5, "1e17 per cm³": 25.5, "1e18 per cm³": 25.5, "1e19 per cm³": 25.2, "1e20 per cm³": 23.2, "1e21 per cm³": 15.5}, "defects_per_cm3_that_lower_it_by": {"a tenth": 1.1e+20, "half": "over 1e21"}, "with_1e20_defects_per_cm3": {"fall_at_300_K_percent": 9.0, "added_thermal_resistivity_at_300_K_m_K_per_kW": 3.9, "conductivity_at_300_K_with_part_of_the_scattering_W_per_m_K": {"the change of mass alone": 24.9, "the change of the bonds alone": 22.6}, "other_conductivities_W_per_m_K": {"across c, at 300 K": {"pure": 28.7, "with_defects": 25.9}, "along c, at 300 K": {"pure": 19.1, "with_defects": 17.7}, "at 200 K": {"pure": 44.8, "with_defects": 38.4}, "at 400 K": {"pure": 17.8, "with_defects": 16.6}, "at 600 K": {"pure": 11.0, "with_defects": 10.6}, "with boundaries that limit free paths to 20 nm, at 300 K": {"pure": 5.88, "with_defects": 5.52}, "with boundaries that limit free paths to 100 nm, at 300 K": {"pure": 10.7, "with_defects": 9.69}, "with boundaries that limit free paths to 1000 nm, at 300 K": {"pure": 17.4, "with_defects": 15.6}}, "below_which_half_of_the_heat_is_carried_by_relaxation_times_at_300_K": {"frequency_THz": {"pure": 1.7}, "free_path_nm": {"pure": 180}}, "mean_scattering_rates_of_phonons_at_300_K_per_ns": {"0.5 THz": {"by_the_defects": 0.028, "by_their_mass_alone": 0.00074, "by_their_bonds_alone": 0.028, "in_the_pure_crystal": 1.7}, "1 THz": {"by_the_defects": 0.42, "by_their_mass_alone": 0.012, "by_their_bonds_alone": 0.45, "in_the_pure_crystal": 8.2}, "1.5 THz": {"by_the_defects": 3.2, "by_their_mass_alone": 0.07, "by_their_bonds_alone": 4.0, "in_the_pure_crystal": 20}, "2 THz": {"by_the_defects": 3.9, "by_their_mass_alone": 0.24, "by_their_bonds_alone": 6.3, "in_the_pure_crystal": 35}, "3 THz": {"by_the_defects": 27, "by_their_mass_alone": 2.6, "by_their_bonds_alone": 37, "in_the_pure_crystal": 120}, "4 THz": {"by_the_defects": 13, "by_their_mass_alone": 10, "by_their_bonds_alone": 18, "in_the_pure_crystal": 170}}}, "lowest_resonance": {"frequency_THz": 4.9}, "the_guest's_neighbours": [{"to": "1 O", "distance_Å": 2.16, "stretching_constant_eV_per_Å2": 7.0}, {"to": "3 O", "distance_Å": 2.19, "stretching_constant_eV_per_Å2": 6.5}, {"to": "1 O", "distance_Å": 2.43, "stretching_constant_eV_per_Å2": 1.1}], "Zn's_neighbours_in_the_pure_crystal": [{"to": "1 O", "distance_Å": 1.98, "stretching_constant_eV_per_Å2": 5.2}, {"to": "3 O", "distance_Å": 2.0, "stretching_constant_eV_per_Å2": 4.9}, {"to": "1 O", "distance_Å": 2.54, "stretching_constant_eV_per_Å2": -0.8}], "principal_stiffnesses_against_moving_that_atom_alone_eV_per_Å2": {"Ca": [12.3, 12.4, 14.9], "Zn in the pure crystal": [10.7, 10.7, 10.9]}}, "PBEsol": {"mean_conductivity_at_300_K_W_per_m_K": {"pure": 23.3, "1e17 per cm³": 23.3, "1e18 per cm³": 23.3, "1e19 per cm³": 23.1, "1e20 per cm³": 21.1, "1e21 per cm³": 14.0}, "defects_per_cm3_that_lower_it_by": {"a tenth": 1.1e+20, "half": "over 1e21"}, "with_1e20_defects_per_cm3": {"fall_at_300_K_percent": 9.3, "added_thermal_resistivity_at_300_K_m_K_per_kW": 4.4, "conductivity_at_300_K_with_part_of_the_scattering_W_per_m_K": {"the change of mass alone": 22.8, "the change of the bonds alone": 20.6}, "other_conductivities_W_per_m_K": {"across c, at 300 K": {"pure": 26.2, "with_defects": 23.6}, "along c, at 300 K": {"pure": 17.5, "with_defects": 16.2}, "at 200 K": {"pure": 41.0, "with_defects": 35.0}, "at 400 K": {"pure": 16.3, "with_defects": 15.2}, "at 600 K": {"pure": 10.2, "with_defects": 9.74}, "with boundaries that limit free paths to 20 nm, at 300 K": {"pure": 5.48, "with_defects": 5.14}, "with boundaries that limit free paths to 100 nm, at 300 K": {"pure": 9.81, "with_defects": 8.91}, "with boundaries that limit free paths to 1000 nm, at 300 K": {"pure": 16.0, "with_defects": 14.3}}, "below_which_half_of_the_heat_is_carried_by_relaxation_times_at_300_K": {"frequency_THz": {"pure": 1.6}, "free_path_nm": {"pure": 190}}, "mean_scattering_rates_of_phonons_at_300_K_per_ns": {"0.5 THz": {"by_the_defects": 0.037, "by_their_mass_alone": 0.00087, "by_their_bonds_alone": 0.037, "in_the_pure_crystal": 1.9}, "1 THz": {"by_the_defects": 0.57, "by_their_mass_alone": 0.015, "by_their_bonds_alone": 0.63, "in_the_pure_crystal": 8.4}, "1.5 THz": {"by_the_defects": 4.0, "by_their_mass_alone": 0.085, "by_their_bonds_alone": 5.3, "in_the_pure_crystal": 22}, "2 THz": {"by_the_defects": 4.7, "by_their_mass_alone": 0.33, "by_their_bonds_alone": 8.8, "in_the_pure_crystal": 40}, "3 THz": {"by_the_defects": 31, "by_their_mass_alone": 4.2, "by_their_bonds_alone": 48, "in_the_pure_crystal": 120}, "4 THz": {"by_the_defects": 16, "by_their_mass_alone": 12, "by_their_bonds_alone": 16, "in_the_pure_crystal": 190}}}, "lowest_resonance": {"frequency_THz": 4.3}, "the_guest's_neighbours": [{"to": "1 O", "distance_Å": 2.15, "stretching_constant_eV_per_Å2": 7.0}, {"to": "3 O", "distance_Å": 2.19, "stretching_constant_eV_per_Å2": 6.2}, {"to": "1 O", "distance_Å": 2.41, "stretching_constant_eV_per_Å2": 1.3}], "Zn's_neighbours_in_the_pure_crystal": [{"to": "1 O", "distance_Å": 1.97, "stretching_constant_eV_per_Å2": 5.4}, {"to": "3 O", "distance_Å": 2.0, "stretching_constant_eV_per_Å2": 4.7}, {"to": "1 O", "distance_Å": 2.52, "stretching_constant_eV_per_Å2": -0.7}], "principal_stiffnesses_against_moving_that_atom_alone_eV_per_Å2": {"Ca": [11.4, 11.4, 14.5], "Zn in the pure crystal": [10.0, 10.0, 10.5]}}}, "agreement": "At 300 K, 1e20 of these defects per cm³ lower the mean conductivity by 10% in r²SCAN, 9% in HSE06 and 9.3% in PBEsol. So the methods roughly agree on the added resistivity, whose largest value is 1.21 times the smallest. Beside that of the Zn that it replaces, the guest's mean stiffness is 25% higher in r²SCAN, 23% higher in HSE06 and 23% higher in PBEsol. In every method the change of the bonds alone scatters more than that of mass. The lowest resonance is at 4.4 THz in r²SCAN, 4.9 THz in HSE06 and 4.3 THz in PBEsol.", "structure": {"host": {"cell_in_Å": {"r²SCAN": {"a": 3.317, "c": 25.809}, "HSE06": {"a": 3.313, "c": 25.837}, "PBEsol": {"a": 3.317, "c": 25.791}}, "sites_in_r²SCAN": [["Zn", "3a", 0.0, 0.0, -0.0004], ["In", "3a", 0.0, 0.0, 0.2153], ["Ga", "3a", 0.0, 0.0, 0.4313], ["O", "3a", 0.0, 0.0, 0.0973], ["O", "3a", 0.0, 0.0, 0.3548], ["O", "3a", 0.0, 0.0, 0.507], ["O", "3a", 0.0, 0.0, 0.9232]], "starting_structure": "a calculated one from the Materials Project"}, "the_guest's_place_in_r²SCAN_as_fractions_of_the_cell": [0.0, 0.0, 0.0], "nearby_atoms_in_r²SCAN_in_Å_from_the_guest_with_x_along_a_and_y_in_the_plane_of_a_and_b": [["Ca", 0.0, 0.0, 0.0], ["O", 0.0, 0.0, -2.17], ["O", -1.84, -1.06, 0.6], ["O", 0.0, 2.13, 0.6], ["O", 1.84, -1.06, 0.6], ["O", 0.0, 0.0, 2.42], ["Ga", -1.69, -0.98, 2.53], ["Ga", 0.0, 1.96, 2.53], ["Ga", 1.69, -0.98, 2.53], ["Zn", 1.69, -2.92, -0.03], ["Zn", 1.69, 2.93, -0.03], ["Zn", -1.69, 2.93, -0.03], ["Zn", 3.38, 0.0, -0.03], ["Zn", -3.38, 0.0, -0.03], ["Zn", -1.69, -2.92, -0.03]]}, "notes": {"on all the methods": ["These values are for this defect alone, spread at random, with no clusters or precipitates. The higher concentrations may be far more than the crystal can dissolve.", "In r²SCAN the defect has less symmetry in the small supercell than in the large one. So where HSE06 and PBEsol split neighbours or stiffnesses that are alike in r²SCAN, that's probably their small supercell's doing.", "Spin–orbit coupling is left out.", "In r²SCAN, the added resistivity at 1e20 per cm³ changes by under 0.1% without the finest mesh of wavevectors, by relaxation times, and by 4.3% if the second neighbours' own force constants come from the strain alone.", "The real material's atoms are disordered, which scatters phonons strongly. This ordered model conducts much better, so a defect lowers its conductivity by a larger share.", "The pure crystal's own force constants and scattering rates were calculated once beforehand, in 1,491 core-hours, which the runs below leave out."]}, "run_times": ["r²SCAN relaxation in VASP (63 atoms): 719 s on 16 vCPUs (AMD EPYC).", "r²SCAN force constants in VASP, 2 runs (63 atoms): 2,405 to 2,591 s each on 16 vCPUs (AMD EPYC, Intel Xeon).", "the change in the force constants, and the supercell's stability, 4 runs: 2 s each on 4 vCPUs (AMD EPYC).", "r²SCAN relaxation in VASP (175 atoms): 2,379 s on 32 vCPUs (Intel Xeon).", "r²SCAN force constants in VASP, 4 runs (175 atoms): 2,243 to 4,362 s each on 32 vCPUs (AMD EPYC).", "the T-matrix, and the Boltzmann equation in phono3py, 3 runs: 187 to 276 s each on 16 vCPUs (AMD EPYC, Intel Xeon).", "the scattering's phase shifts, for any resonances, 3 runs: 55 to 79 s each on 16 vCPUs (AMD EPYC, Intel Xeon).", "HSE06 relaxation in VASP (63 atoms): 1,174 s on 16 vCPUs (AMD EPYC).", "HSE06 force constants in VASP, 5 runs (63 atoms): 1,572 to 2,327 s each on 16 vCPUs (AMD EPYC, Intel Xeon).", "PBEsol relaxation in VASP (63 atoms): 131 s on 16 vCPUs (Intel Xeon).", "PBEsol force constants in VASP (63 atoms): 1,409 s on 16 vCPUs (AMD EPYC)."]}